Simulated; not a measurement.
{"formula": "CdPdF6", "space_group": "R-3", "property": "point defect", "of": {"defect": "In on Cd's site"}, "method": {"name": "r²SCAN supercell at one k-point, searched from several starting structures in PBEsol, corrected for its size, and set against HSE06's band edges", "program": "VASP 6.6.1, with our DFT code for the band edges and the permittivity, and pydefect 0.10.1 for the correction"}, "notes": ["Charges from +1 to −3 were calculated, in a supercell of 64 atoms whose images lie 10.2 Å apart. There, at one mean-value k-point, away from Γ, VASP relaxed 17 defect structures with PBEsol, and then, with r²SCAN, the best at each charge that the defect held. A relaxation stops, often at its first step in the second functional, once it is predicted to gain under 4 meV more in the first or 8 meV in the second, and that gain is counted. One that runs out of steps may have up to 50 meV left. The size correction (after Kumagai and Oba) uses a static permittivity of 5.4 to 6.2 by axis.", "Only the nearest neighbours are listed, so longer bonds may be left out.", "The remaining notes are on the crystal's structure and ground state.", "In our tests on compounds of Rh, Ir, Pd, Pt or Au with oxygen or a halogen, the gap in r²SCAN was typically 30 to 50% narrower than HSE06's, which may itself be too wide."], "caution": "Some of these results are doubtful; see the notes after them.", "values": {"stable_charges": null, "transition_levels": null, "formation_energy_with_fermi_level_at_valence_band_top_eV": null, "formation_energy_with_fermi_level_in_mid_gap_eV": null}, "structure": {"cell": {"a": 5.085, "c": 14.476}, "sites": [["Cd", "3a", 0, 0, 0], ["Pd", "3b", 0, 0, 0.5], ["F", "18f", 0.0217, 0.3673, 0.0892]], "relaxed_in": "r²SCAN", "starting_structure": "a calculated one from the Materials Project"}, "ground_state": {"method": "r²SCAN", "program": "our DFT code", "energy_above_hull_meV_per_atom": 0, "magnetic_order": "none"}, "notes_on_the_results": {"notes": ["The band edges are HSE06's, by our DFT code, 4.1 eV apart. Aligned by the mean electrostatic potential, HSE06's valence-band top lies 1.27 eV below r²SCAN's, and its conduction-band bottom 0.51 eV above r²SCAN's, whose gap is 2.31 eV with the supercell's settings. Unless it is said below, a deep level stays put while those edges move, so its depth changes by that edge's shift.", "The defect's levels aren't settled, since at a charge of −2 a run didn't finish or didn't settle.", "The study goes on without counting those runs of the defect, so none of the numbers below is settled. That leaves no calculated state at a charge of −2, though one there may be stable. It may lie far lower, so any formation energy below may be far too high, and any charge beyond those that were calculated is a guess. As the Fermi level rises through the gap, the defect's charge goes from +1 to 0. (+1/0) lies 2.27 eV above the valence-band top and 1.81 eV below the conduction-band bottom: its electron traps itself on a single Pd (one with 6 F neighbours). That comes from the closed shell's own orbital, counted from the band edge, which avoids the self-interaction that spreads such a carrier. This level moves with that edge, so HSE06's shift is no part of its depth.", "At a charge of +1, it has 6 F at 2.11 Å, where Cd had 6 F at 2.23 Å. At a charge of 0 the defect has the trapped electron. 56% of its orbital is on one Pd, with 25% in all on two F nearby. The Pd's 6 bonds to F, of 1.91 to 1.97 Å, lengthen by between 0.03 and 0.20 Å.", "Formation energy, not settled: 0.07 eV with the Fermi level in mid-gap (−1.97 eV at the valence-band top and 0.30 eV at the conduction-band bottom), under the conditions of growth that favour the defect most, with chemical potentials, counted from the elements at 0 K, of −7.95 eV for In and −5.73 eV for Cd, in equilibrium with solid InF₃ from the Materials Project and solid PdF₃ from our own calculations. Where the energy is below zero, the defect would form until it had moved the Fermi level.", "At a charge of 0 the defect can capture a hole from the valence-band top, which frees 2.27 eV. Its luminescence isn't settled, since its levels aren't, so these numbers are only for information. The atoms then move, by 2.4 amu^½ Å in mass-weighted distance, and give 0.95 eV to phonons, so the emission peaks at 1.33 eV. Of that relaxation, 0.24 eV is the correction for the cell's size, mostly for the ions' polarisation beyond it. The motion and its forces are only those within the cell. By the forces that set off that motion, the phonons' mean energy is 52 meV, and so the Huang–Rhys factor is 18. That makes the band 0.52 eV wide at half its height in the cold, and 0.60 eV at 300 K. The two states' parabolas cross 0.46 eV up, which is the classical barrier to capture without light. Any error in HSE06's gap passes into these energies.", "At a charge of −2 at least one starting structure didn't settle, or rearranged the whole cell, and is left out. At a charge of −1 the extra electrons spread widely from each of the search's usual starting structures that settled in PBEsol, whose conduction band lies too low. So three distorted starting structures were relaxed again at a k-point where that band lies 0.06 eV higher. None gave a settled structure with those electrons localised in the gap. A DX centre isn't ruled out.", "These further numbers aren't settled. A state at a charge of −1 isn't counted, since this method can't put a further, loosely held electron on the same footing as the trapped first one. If it is counted, then by r²SCAN's own states, at +1, 0 and −1, without the trapped one, (0/−1) lies 0.13 eV below the conduction-band bottom. A carrier in a wide orbital is counted from its band edge there, and moves with it from r²SCAN to HSE06. The energy of so spread an electron depends on the cell. At its one k-point, the perfect crystal's lowest empty level lies 0.07 eV above the conduction-band bottom."], "on_the_method": {"known_error": "Twenty donors' levels were 0.15 eV from measured ones on average, but the seven deeper than 0.1 eV were 0.4 off and the worst 1.4; formation energies were 0.5 eV off for Schottky and Frenkel pairs, nearly all in halides, and a like calculation of neutral oxygen vacancies was 0.8 eV off."}}, "run_times": {"this_property": ["Our DFT code, r²SCAN single point (8 atoms, 98 k-points): 5 s on 4 vCPUs (Intel Xeon).", "Our DFT code, HSE06 single point with band energies (8 atoms, 98 k-points, bands at 1 k-point): 40 s on 16 vCPUs (Intel Xeon).", "Our DFT code, r²SCAN single point with band energies (8 atoms, 196 k-points, bands at 4 k-points): 10 s on 4 vCPUs (Intel Xeon).", "Our DFT code, r²SCAN DFPT Γ-point phonons, permittivity and Born charges with their ground state (8 atoms, 162 k-points, further k-points of its own for the field's response): 20 s on 16 vCPUs (Intel Xeon).", "pydefect, finite-size charge corrections, 20 runs: 2 to 4 s each on 4 vCPUs, summing to 52 s.", "Its runs, timed or not, include those on the perfect crystal, and any on an element, but not those behind its hull of competing phases."]}}